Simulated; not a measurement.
{"formula": "Au", "space_group": "Fm-3m", "property": "sound speeds, the Debye temperature, and rough estimates of the thermal conductivity", "method": {"name": "Christoffel's equation for sound, starting from the crystal as relaxed in RPBE", "program": "dft", "run_in": "RPBE", "by_quantity": ["Debye temperature, longitudinal speed of sound, transverse speed of sound: RPBE, from the elastic constants"], "in_general": "The elastic constants, from strained cells in the ground state's own method, give the speeds and the Debye temperature. Cahill's model gives the conductivity of a glass, and Slack's formula a rough one for the crystal, with no scattering calculated and the anharmonicity guessed from Poisson's ratio. In our test on 51 measured crystals, with r²SCAN's elastic constants, Slack's was typically off by a factor of 2.6, either way. The ground state's own program gives the stresses. Our own scripts fit the elastic constants to them, and apply the published formulas."}, "values": {"longitudinal_sound_speed_of_a_polycrystal_in_km/s": 2.84, "shear_sound_speed_of_a_polycrystal_in_km/s": 0.95, "Debye_mean_of_the_sound_speeds_in_km/s": 1.08, "highest_sound_speed_in_any_direction_in_km/s": 2.92, "lowest_sound_speed_in_any_direction_in_km/s": 0.75, "acoustic_impedance_of_a_polycrystal_in_MRayl": 50.1, "Debye_temperature_from_the_elastic_constants_in_K": 121, "least_lattice_thermal_conductivity_at_300_K_by_Cahill's_model_in_W/(m_K)": 0.37, "lattice_thermal_conductivity_at_300_K_by_Slack's_formula_in_W/(m_K)": null}, "structure": {"cell": {"a": 4.199}, "sites": [["Au", "4a", 0, 0, 0]], "relaxed_in": "RPBE", "starting_structure": "a measured one from the Crystallography Open Database"}, "notes_on_the_results": {"notes": ["Sound, from the elastic constants by the DFT code's RPBE: in a polycrystal 2.84 km/s lengthwise and 0.95 in shear, from a bulk modulus of 121 GPa, a shear modulus of 16.0 GPa and a density of 17.67 g/cm³. Its acoustic impedance is 50.1 MRayl.", "The three waves' speeds in km/s are 2.75, 1.12 and 1.12 along a. Over all directions they range from 0.75 to 2.92.", "Debye temperature: 121 K, from a mean speed of 1.08 km/s, which is over the single crystal's directions and weights the slowest waves most.", "Cahill's model gives 0.37 W/(m K) at 300 K for the conductivity that its lattice would have as a glass, which is roughly the least that it could have.", "In RPBE it is a metal, whose electrons carry and scatter heat, so Slack's estimate is left out."]}, "run_times": {"this_calculation": ["RPBE relaxation in a fixed cell for the elastic constants, 2 runs (1 atom, 27×27×27 k-mesh, 1 step): 7 to 25 s each on 4 vCPUs (Intel Xeon)."]}}